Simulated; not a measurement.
{"formula": "ZnO", "space_group": "P6_3mc", "property": "shifts of the vibrations at Γ with pressure", "method": {"name": "harmonic modes at Γ, from force constants by perturbation theory in r²SCAN, in cells with 2% less and more volume, with the shape and atoms relaxed", "program": "The DFT code, with our own scripts for the modes and their slopes", "known_error": "In our tests on 14 insulators without moments, half of 62 measured slopes, all under 10 cm⁻¹ per GPa, were met within 0.4, and nine in ten within 1.1."}, "notes": ["A Grüneisen parameter is −d ln ν/d ln V, and a slope is that times the frequency over the bulk modulus, both at zero pressure and 0 K.", "In our tests, two codes' Grüneisen parameters differed by up to 0.15 for lines above 170 cm⁻¹, and mostly by up to 0.4 for those from 90 to 150, and none under 90 was compared. For a line near 90 cm⁻¹ that pressure softens fast, they were −5.9 and −4.4.", "Polar modes are taken at their transverse frequencies.", "The remaining notes are on the crystal's structure and ground state.", "The gap of an oxide of Zn, Cd, In or tetravalent Sn in r²SCAN is often half the real one."], "values": {"highest_mode_slope_cm-1_per_GPa": 4.8, "highest_mode_gruneisen_parameter": 1.31, "least_gruneisen_parameter_of_modes_from_50_cm-1": -1.6, "modes": [{"frequency_cm-1": 92, "symmetry": "E2", "allowed_in": "Raman", "gruneisen_parameter": -1.6, "slope_cm-1_per_GPa": -1.0, "kinetic_energy_and_motion": "Zn 86%"}, {"frequency_cm-1": 259, "symmetry": "B1", "allowed_in": "neither Raman nor infrared", "gruneisen_parameter": 0.89, "slope_cm-1_per_GPa": 1.5, "kinetic_energy_and_motion": "Zn 99%"}, {"frequency_cm-1": 376, "symmetry": "A1", "allowed_in": "Raman and infrared", "gruneisen_parameter": 2.09, "slope_cm-1_per_GPa": 5.2, "kinetic_energy_and_motion": "O 80%, Zn 20%; stretches Zn–O"}, {"frequency_cm-1": 398, "symmetry": "E1", "allowed_in": "Raman and infrared", "gruneisen_parameter": 2.02, "slope_cm-1_per_GPa": 5.3, "kinetic_energy_and_motion": "O 80%, Zn 20%; stretches Zn–O"}, {"frequency_cm-1": 430, "symmetry": "E2", "allowed_in": "Raman", "gruneisen_parameter": 2.0, "slope_cm-1_per_GPa": 5.7, "kinetic_energy_and_motion": "O 86%; stretches Zn–O"}, {"frequency_cm-1": 544, "symmetry": "B1", "allowed_in": "neither Raman nor infrared", "gruneisen_parameter": 1.31, "slope_cm-1_per_GPa": 4.8, "kinetic_energy_and_motion": "O 99%; stretches Zn–O"}], "bulk_modulus_GPa": 150, "percent_change_of_axes_for_1_percent_of_volume": {"a": 0.33, "c": 0.34}}, "measured": ["The measured highest zone-centre phonon that isn't an LO mode is 552 cm⁻¹, the silent B1 mode, at 10 K, by inelastic neutron scattering, on a single crystal (Serrano et al., Physical Review B, 2010).", "A measured frequency includes anharmonicity, which a harmonic one leaves out, and a mode that the measurement doesn't see can lie higher.", "Measured: bulk modulus 144.7 GPa (optical interferometry).", "Measured: bulk modulus 142.6 GPa (wurtzite, x-ray diffraction under pressure).", "Measured: bulk modulus 139 GPa (wurtzite)."], "structure": {"cell": {"a": 3.236, "c": 5.21}, "sites": [["Zn", "2b", "1/3", "2/3", 0], ["O", "2b", "1/3", "2/3", 0.3798]], "relaxed_in": "r²SCAN", "starting_structure": "a measured one from the Crystallography Open Database"}, "ground_state": {"method": "r²SCAN", "program": "dft", "energy_above_hull_meV_per_atom": 0, "magnetic_order": "none"}, "notes_on_the_results": {"notes": ["This crystal's measured slopes, matched by symmetry and frequency, are from Lin et al. (PMC12144407). A measured slope is often that of a straight line over several GPa, which can differ much from the slope at zero pressure, and from one experiment to another.", "A separate calculation of its harmonic spectrum, by frozen waves, found no imaginary mode at its own wavevectors."]}, "run_times": {"this_property": ["r²SCAN relaxation in a fixed cell, 5 runs (4 atoms, 1,008 k-points): from 5 s (1 step) to 8 s (4 steps) on 4 vCPUs (AMD EPYC), summing to 31 s.", "r²SCAN DFPT Γ-point phonons with their ground state, 3 runs (4 atoms, 600 k-points): 23 to 53 s each on 4 vCPUs (AMD EPYC), summing to 2.0 min.", "Together these used 10 vCPU-minutes."]}}